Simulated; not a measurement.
{"formula": "HfIrAu", "space_group": "I4mm", "property": "relaxed structure and formation energy", "method": {"name": "r²SCAN", "program": "our DFT code", "known_error": "On alloys and other crystals with few anions or none in our tests, it missed measured formation enthalpies by 0.05 eV per atom and volumes by 1.5% on average. Its competing phases and elements may have used any of our builds. Put on one zero, their energies agreed within 0.13 meV per atom in nine of ten, but about one magnetic run in fifty ended in another state."}, "notes": ["A learned potential took the relaxation's first steps, and DFT finished it. No distortion of lower symmetry was looked for, except any that an order of spins or orbitals brings, so the crystal may be unstable against one.", "The values with spin–orbit coupling rest on a further run, with no atom moved. All the others leave it out. In our tests on six compounds, our DFT code and VASP differed by 0.01 eV per atom on average in the coupling's effect on the formation energy.", "The hull is built from a list of measured and predicted phases of these elements, in the same method. Most of those were relaxed by a learned potential and then loosely by DFT, which in a few left the potential's cell as it was.", "In our tests the cohesive energies of 22 transition metals missed by 0.4 eV per atom on average, and a compound carries its elements' errors in proportion.", "The states at the Fermi level are averaged over about 0.1 eV.", "The formation energy is relative to hcp Hf, fcc Ir and fcc Au.", "Our list of phases has no other structure of this formula, so none was compared."], "structure": {"cell": {"a": 3.429, "c": 8.913}, "sites": [["Hf", "2a", 0, 0, 0], ["Ir", "2a", 0, 0, 0.3561], ["Au", "2a", 0, 0, 0.6753]], "relaxed_in": "r²SCAN", "before_relaxation": {"source": "a calculated one from the Alexandria database", "space_group": "I4mm", "cell": {"a": 3.446, "c": 9.002}, "sites": [["Hf", "2a", 0, 0, 0], ["Ir", "2a", 0, 0, 0.3583], ["Au", "2a", 0, 0, 0.6762]]}}, "values": {"formation_energy_eV_per_atom": -0.667, "energy_above_hull_meV_per_atom": 99, "cohesive_energy_eV_per_atom": 6.3, "band_gap_eV": 0.0, "states_at_fermi_level_per_eV_per_atom": 0.44, "unenhanced_sommerfeld_coefficient_mJ_per_K2_per_mol_of_atoms": 1.03, "density_g_per_cm3": 17.99, "volume_Å3_per_atom": 17.47, "magnetic_order": "none", "formation_energy_with_spin_orbit_eV_per_atom": -0.679, "band_gap_with_spin_orbit_eV": 0.0, "states_at_fermi_level_with_spin_orbit_per_eV_per_atom": 0.44, "dimensions_of_bonding": 3, "is_polar": true, "nearest_neighbours_Å": {"Hf–Ir": 2.74, "Ir–Au": 2.84}, "neighbours": {"Hf": "5 Ir (4 at 2.74 and 1 at 3.17 Å), 5 Au (4 at 2.88 and 1 at 2.89 Å) and 4 Hf at 3.43 Å", "Ir": "5 Hf (4 at 2.74 and 1 at 3.17 Å) and 5 Au (1 at 2.84 and 4 at 2.91 Å)", "Au": "5 Ir (1 at 2.84 and 4 at 2.91 Å), 5 Hf (4 at 2.88 and 1 at 2.89 Å) and 4 Au at 3.43 Å"}, "shortest_distances_of_other_pairs_Å": {"Ir–Ir": 3.43}, "lowest_mixture_of_other_formulas": [{"formula": "HfAu3", "space_group": "Pmmn", "share_of_atoms": 0.444, "formation_energy_eV_per_atom": -0.505, "structure_is_from": "the Materials Project"}, {"formula": "HfIr2", "space_group": "I4_1/amd", "share_of_atoms": 0.333, "formation_energy_eV_per_atom": -0.923, "structure_is_from": "OQMD"}, {"formula": "HfIr", "space_group": "Cmcm", "share_of_atoms": 0.222, "formation_energy_eV_per_atom": -1.053, "structure_is_by_analogy": true}], "energy_above_that_mixture_meV_per_atom": 99}, "notes_on_the_results": {"notes": ["No lower state came from starting with parallel or opposed spins."]}, "run_times": {"relaxation_and_ground_state": ["The learned potential PET-MAD, first guess at the structure, which DFT may not use (3 atoms): 14 s on 4 vCPUs (Intel Xeon).", "Our DFT code, r²SCAN single point, 8 runs: from 6 s (3 atoms, 576 k-points, light settings) to 50 s (6 atoms, 288 k-points, spin-polarised, light settings) on 4 vCPUs, summing to 2.2 min.", "Our DFT code, r²SCAN relaxation (3 atoms, 800 k-points, 5 steps): 12 s on 4 vCPUs (AMD EPYC).", "Our DFT code, r²SCAN relaxation (3 atoms, 4,000 k-points, 4 steps): 13 s on 16 vCPUs (AMD EPYC).", "Our DFT code, r²SCAN single point with band energies (3 atoms, 864 k-points, bands at 348 k-points): 13 s on 4 vCPUs (AMD EPYC).", "Our DFT code, r²SCAN single point with density of states (3 atoms, 3,087 k-points): 18 s on 4 vCPUs (AMD EPYC).", "Our DFT code, r²SCAN+SOC single point with density of states (3 atoms, 3,087 k-points): 14 s on 16 vCPUs (AMD EPYC).", "Together these used 20 vCPU-minutes."]}}